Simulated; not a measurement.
{"formula": "Cu2CdSnS4", "space_group": "Pmn2_1", "property": "point defect", "of": {"defect": "Sn on Cu's site"}, "method": {"name": "HSE06 supercell at one k-point, with the atoms held where r²SCAN left them after a search in PBEsol, and corrected for its size", "program": "VASP 6.6.1, with our DFT code for the band gap and the permittivities, and pydefect 0.10.1 for the correction"}, "notes": ["Only the nearest neighbours are listed, so longer bonds may be left out.", "A shallow level's depth isn't the hybrid's own, since the model takes its mass and permittivity from the study in r²SCAN.", "The remaining notes are on the crystal's structure and ground state.", "r²SCAN puts Cu's and Ag's filled d levels too high, so such a compound's gap is typically 0.6 to 1.1 eV too narrow, and can close."], "caution": "Some of these results are doubtful; see the notes after them.", "values": {"host_band_gap_eV": 1.13, "stable_charges": [1, 0], "further_charges_may_be_stable": true, "transition_levels": [{"charges": "+1/0", "above_valence_band_eV": 1.12, "below_conduction_band_eV": 0.01, "kind": "shallow donor"}]}, "structure": {"cell": {"a": 7.853, "b": 6.719, "c": 6.43}, "sites": [["Cu", "4b", 0.2504, 0.1677, 0], ["Cd", "2a", 0, 0.3335, 0.5015], ["Sn", "2a", 0, 0.6737, 0.9994], ["S", "2a", 0, 0.3235, 0.8981], ["S", "2a", 0, 0.6951, 0.3787], ["S", "4b", 0.257, 0.1477, 0.3573]], "relaxed_in": "r²SCAN", "starting_structure": "a guess, made by putting other elements into a known structure and scaling its cell"}, "ground_state": {"method": "r²SCAN", "program": "our DFT code", "energy_above_hull_meV_per_atom": 9, "magnetic_order": "none"}, "notes_on_the_results": {"notes": ["Charges from +3 to +1 were calculated, in a supercell of 64 atoms whose images lie 12.2 Å apart. There, at one mean-value k-point, away from Γ, VASP relaxed eleven defect structures with PBEsol, and then, with r²SCAN, the best at each charge that the defect held. A relaxation stops, often at its first step in the second functional, once it is predicted to gain under 4 meV more in the first or 8 meV in the second, and that gain is counted. One that runs out of steps may have up to 50 meV left. The size correction (after Kumagai and Oba) uses a static permittivity of 10.8 to 11.8 by axis, from our DFT code's perturbation theory with r²SCAN. That functional gives this crystal a direct gap of only 0.33 eV, so the permittivity is a rough one, from a coarse k-mesh that avoids the points of high symmetry.", "VASP then ran HSE06 on three of the defect's structures and on the perfect cell, with the atoms held. Those are the states that were stable in r²SCAN or might become so, and the hybrid hasn't tested any other charge. The valence-band top is the perfect cell's highest level, moved by r²SCAN's step from its k-point to the true top, and the gap of 1.1 eV is HSE06's by our DFT code. These values leave out spin–orbit coupling, which narrows the ground state's gap by 0.02 eV.", "As the Fermi level rises through the gap, the defect's charge goes from +1 to 0. (+1/0) is shallow: no supercell had that charge, and a hydrogen-like model with a calculated band mass of 0.13 free-electron masses binds it by roughly 0.014 eV. No negative state was found to be stable in the gap.", "Counting from the valence-band top, the study from r²SCAN's energies, in the same gap, has (+2/+1) at 0.14 eV; (+1/0) shallow, about 0.014 eV from the conduction-band bottom by a hydrogen-like model.", "At a charge of +1, it has 4 S at 2.68 to 2.79 Å, where Cu had 4 S at 2.31 Å.", "No run was made at a charge of 0, so a deeper state there isn't ruled out. No run was made at a negative charge, since the search stops where PBEsol shows no level of the defect's own for more electrons, so such a state isn't ruled out.", "Another form of this crystal is 3 meV per atom lower, so this one may be unstable to a distortion that this supercell can't hold."], "on_the_method": {"known_error": "This sort of defect wasn't checked systematically, but donors' levels deeper than 0.1 eV were 0.3 eV from measured ones on average, and anion vacancies' 0.5 eV."}}, "run_times": {"this_property": ["Our DFT code, r²SCAN single point (16 atoms, 36 k-points): 21 s on 4 vCPUs (Intel Xeon).", "Our DFT code, HSE06 single point with band energies (16 atoms, 54 k-points, bands at 1 k-point): 5.2 min on 16 vCPUs (Intel Xeon).", "Our DFT code, r²SCAN single point with band energies (16 atoms, 64 k-points, bands at 4 k-points): 25 s on 4 vCPUs (Intel Xeon).", "Our DFT code, r²SCAN DFPT permittivity and Born charges with their ground state (16 atoms, 36 k-points): 6.5 min on 16 vCPUs (Intel Xeon).", "Our DFT code, r²SCAN DFPT Γ-point phonons with their ground state (16 atoms, 36 k-points): 57 min on 16 vCPUs (Intel Xeon).", "pydefect, finite-size charge corrections, 17 runs: 2 to 3 s each on 4 vCPUs, summing to 41 s.", "Its runs, timed or not, include those on the perfect crystal, and the semilocal search for the defect's structures."]}}